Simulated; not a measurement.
{"formula": "La2TcO6", "space_group": "P2_1/c", "property": "relaxed structure and formation energy", "method": {"name": "r²SCAN", "program": "dft", "known_error": "On oxides and halides in our tests, it missed measured formation enthalpies by 0.07 eV per atom and volumes by 1% on average. Its competing phases and elements may have used any of our builds. Put on one zero, their energies agreed within 0.13 meV per atom in nine of ten, but about one magnetic run in fifty ended in another state."}, "notes": ["A learned potential took the relaxation's first steps, and DFT finished it. No distortion of lower symmetry was looked for, except any that an order of spins or orbitals brings, so the crystal may be unstable against one.", "The hull is built from a list of measured and predicted phases of these elements, in the same method. Most of those were relaxed by a learned potential and then loosely by DFT, which in a few left the potential's cell as it was.", "In our tests the cohesive energies of 22 transition metals missed by 0.4 eV per atom on average, and a compound carries its elements' errors in proportion.", "The density takes Tc's mass number as 98.", "A label such as O1 counts that element's sites, in the structure's order.", "The formation energy is relative to double hcp La, hcp Tc and O₂ molecules.", "Our list of phases has no other structure of this formula, so none was compared.", "Technetium has no stable isotope, so this crystal is radioactive.", "r²SCAN can choose the wrong magnetic order, or give one to a crystal that really has none."], "caution": "Some of these results are doubtful; see the notes after them.", "structure": {"cell": {"a": 5.532, "b": 6.254, "c": 9.039, "beta": 121.75}, "sites": [["La", "4e", 0.2838, 0.0937, 0.7529], ["Tc", "2a", 0, 0, 0], ["O", "4e", 0.1063, 0.0513, 0.2374], ["O", "4e", 0.1914, 0.739, 0.0648], ["O", "4e", 0.3464, 0.1464, 0.0513]], "relaxed_in": "r²SCAN", "before_relaxation": {"source": "a calculated one from the Alexandria database", "space_group": "P2_1/c", "cell": {"a": 5.594, "b": 6.287, "c": 9.099, "beta": 122.16}, "sites": [["La", "4e", 0.2848, 0.0932, 0.7526], ["Tc", "2a", 0, 0, 0], ["O", "4e", 0.0977, 0.0545, 0.2347], ["O", "4e", 0.1979, 0.7336, 0.0704], ["O", "4e", 0.3473, 0.1476, 0.0523]]}}, "values": {"formation_energy_eV_per_atom": -2.788, "energy_above_hull_meV_per_atom": 42, "cohesive_energy_eV_per_atom": 6.25, "band_gap_eV": 0.11, "gap_is_direct": false, "least_direct_gap_eV": 0.25, "density_g_per_cm3": 5.89, "volume_Å3_per_atom": 14.78, "magnetic_order": "ferromagnetic", "kind_of_order_is_decided_in_this_method": false, "net_moment_μB_per_formula_unit": 1.0, "dimensions_of_bonding": 3, "is_polar": false, "nearest_neighbours_Å": {"Tc–O": 1.86, "La–O": 2.38}, "neighbours": {"La": "8 O at 2.38 to 2.84 Å [1 more O at 3.45 Å]", "Tc": "6 O (2 at 1.86, 2 at 1.93 and 2 at 1.95 Å) [TcO₆ octahedron]", "O1": "1 Tc at 1.93 Å and 2 La at 2.38 and 2.40 Å", "O2": "1 Tc at 1.86 Å and 3 La (1 at 2.56, 1 at 2.68 and 1 at 2.84 Å)", "O3": "1 Tc at 1.95 Å and 3 La (1 at 2.40, 1 at 2.55 and 1 at 2.60 Å)"}, "shortest_distances_of_other_pairs_Å": {"La–Tc": 3.22, "La–La": 3.95}, "lowest_mixture_of_other_formulas": [{"formula": "La3TcO8", "space_group": "Cmcm", "share_of_atoms": 0.444, "formation_energy_eV_per_atom": -2.936, "structure_is_by_analogy": true}, {"formula": "La4Tc2O11", "space_group": "P4_2/n", "share_of_atoms": 0.315, "formation_energy_eV_per_atom": -2.955, "structure_is_by_analogy": true}, {"formula": "La2Tc2O9", "space_group": "P-1", "share_of_atoms": 0.241, "formation_energy_eV_per_atom": -2.473, "structure_is_by_analogy": true}], "energy_above_that_mixture_meV_per_atom": 42}, "notes_on_the_results": {"notes": ["Through its 8 O, La shares a face with 1 Tc, edges with 4 La and 2 Tc, and corners with 6 La and 1 Tc. Through its 6 O, Tc shares faces with 2 La, edges with 4 La, and corners with 2 La.", "The magnetic order is undecided, since the lowest states are too close to rank with confidence.", "The gap depends on the order: in r²SCAN and on the same k-points, another state, with opposed spins and no net moment, has a gap that is 0.22 eV wider.", "The band gap is indirect, from the zone-boundary point k = (0.5, 0, 0) to Γ. Both edges of the gap belong to the majority spin. The least direct gap within one spin lies at the zone-boundary point k = (0.5, 0, 0). Here k is in the reciprocal axes of the conventional cell.", "Without a U, the gap in r²SCAN of a compound with moments on an open d shell can be several times too narrow."]}, "run_times": {"relaxation_and_ground_state": ["The learned potential PET-MAD, first guess at the structure, which DFT may not use (18 atoms): 15 s on 4 vCPUs (AMD EPYC).", "r²SCAN single point, 7 runs (18 atoms): from 11 s (48 k-points, light settings) to 25 s (48 k-points, spin-polarised, light settings) on 4 vCPUs (Intel Xeon), summing to 2.3 min.", "r²SCAN single point, 13 runs (spin-polarised): from 10 s (36 atoms, 24 k-points, light settings) to 74 s (36 atoms, 72 k-points) on 16 vCPUs (Intel Xeon), summing to 6.8 min.", "r²SCAN relaxation (18 atoms, 72 k-points, spin-polarised, 9 steps): 51 s on 16 vCPUs (Intel Xeon).", "r²SCAN single point with band energies, 2 runs (18 atoms, 144 k-points, spin-polarised): 30 s (bands at 22 k-points) and 75 s (bands at 175 k-points) on 16 vCPUs (Intel Xeon).", "Together these used 2.7 vCPU-hours."]}}